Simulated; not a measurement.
{"formula": "CuInPoSe", "space_group": "I2_12_12_1", "property": "electric field gradients and quadrupole couplings", "method": {"name": "r²SCAN+rVV10", "program": "dft", "known_error": "In our tests on 74 crystals, 83 quadrupole couplings of various elements lay typically 10% from the measured ones, and within 25% four times in five, though small ones can be far off."}, "notes": ["The gradients are for atoms at rest. Vzz is the tensor's principal value of largest size. A coupling is the size of eQVzz/h, for the isotope's tabulated quadrupole moment Q (Stone, IAEA, INDC(NDS)-0833, 2021).", "Spin–orbit coupling is left out, which can move the gradients at and beside In and Po. In our tests it moved some heavy elements' by next to nothing, and Bi's in Bi₂Se₃ by over half.", "We haven't compared a gradient at Po with measurement, so the known error doesn't cover it.", "The remaining notes are on the crystal's structure and ground state.", "Nearly all the compounds of Po from which the hull is built are copies of like elements' compounds, so a missing competing phase is likelier than usual.", "r²SCAN+rVV10 puts Cu's and Ag's filled d levels too high, so such a compound's gap is typically 0.6 to 1.1 eV too narrow, and can close."], "caution": "Some of these results are doubtful; see the notes after them.", "values": {"sites": {"Cu": {"Vzz_1e21_V_per_m2": -2.26, "asymmetry": 0.73, "Vzz_axis": "at 30° to its shortest bond (to Se)", "isotope": "63Cu", "quadrupole_coupling_size_MHz": 12.0, "highest_NQR_line_MHz": 6.51}, "In": {"Vzz_1e21_V_per_m2": -3.94, "asymmetry": 0.39, "isotope": "115In", "quadrupole_coupling_size_MHz": 73.5, "highest_NQR_line_MHz": 12.1}, "Po": {"Vzz_1e21_V_per_m2": -61.1, "asymmetry": 0.48}, "Se": {"Vzz_1e21_V_per_m2": -14.1, "asymmetry": 0.47}}}, "structure": {"cell": {"a": 6.086, "b": 6.076, "c": 12.26}, "sites": [["Cu", "4c", 0, 0.25, 0.1509], ["In", "4c", 0, 0.25, 0.6301], ["Po", "4b", 0.25, 0.4501, 0], ["Se", "4a", 0.2302, 0, 0.25]], "relaxed_in": "r²SCAN+rVV10", "starting_structure": "a guess, made by putting other elements into another crystal's structure, with its cell estimated from like compounds, by learned potentials and a fit to DFT's volumes"}, "ground_state": {"method": "r²SCAN+rVV10", "program": "dft", "energy_above_hull_meV_per_atom": 60, "magnetic_order": "none"}, "notes_on_the_results": {"notes": ["By Löwdin's projections, Cu's d orbitals hold 9.83 electrons, and dxy + dx²−y² − (dxz + dyz)/2 − dz² is +0.02, with z along the axis of Vzz. These counts move charge from anions to cations, so they compare only between sites with like neighbours, and to about 0.03 electron. A positive imbalance makes Vzz more positive, but uneven p orbitals, which aren't counted, often outweigh it.", "At In, Po and Se, a coarser mesh of k-points may change the gradient by up to a quarter, or by 0.04 × 10²¹ V/m² where it is small."]}, "run_times": {"this_property": ["r²SCAN+rVV10 single point with electric field gradients, 2 runs (8 atoms): 57 s (864 k-points) and 70 s (2,000 k-points) on 16 vCPUs (Intel Xeon).", "r²SCAN+rVV10 single point (8 atoms, 432 k-points): 29 s on 16 vCPUs (Intel Xeon).", "Together these used 42 vCPU-minutes."]}}